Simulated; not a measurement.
{"formula": "Ba2Sc2Sb2As", "space_group": "I4/mmm", "property": "optical response and colour of a metal", "method": {"name": "r²SCAN+rVV10", "program": "dft", "known_error": "In our tests on 21 metals, its reflectance near 633 nm missed the measured one by 4 percentage points in the median, but by 19 to 28 in copper, TiN and AuAl₂, and in an earlier test by 38 in VN."}, "notes": ["The spectrum is that of independent particles, without local fields or spin–orbit coupling. The free electrons' damping isn't calculated, but taken as 0.1 eV. The transitions between bands are smeared by 0.1 eV, and their lifetimes, which would smooth peaks and dips, are left out.", "A reflectance is a flat surface's at normal incidence, and the colour is that of its mirror reflection in daylight. They and ε are means over polarisations. The film is free-standing and has that mean ε, and the sunlight is AM1.5G. The sphere is far smaller than the wavelength, and a value for a range is a mean over photon energy. The dip is the lowest clear local minimum from 390 to 750 nm, and its place is only rough.", "The lowest plasmon is taken as the first energy at which ε₁ rises through zero with an ε₂ under 2, or under 5 if that zero is sharp. The strongest peak of energy loss can lie far higher. Over 8 eV ε₁ often grazes zero, so the plasmon can be many eV wide, and another zero could have counted. Its energy hasn't been tested against measurement."], "structure": {"cell": {"a": 5.041, "c": 17.636}, "sites": [["Ba", "4e", 0, 0, 0.1763], ["Sc", "4c", 0, 0.5, 0], ["Sb", "4e", 0, 0, 0.3837], ["As", "2a", 0, 0, 0]], "relaxed_in": "r²SCAN+rVV10", "starting_structure": "a calculated one from the Alexandria database"}, "values": {"unscreened_plasma_energy_of_free_electrons_eV": 1.94, "least_unscreened_plasma_energy_over_polarisations_eV": 1.2, "polarisation_of_plasmon_and_onset": "across c", "lowest_plasmon_eV": 10.43, "interband_onset_eV": null, "reflectance_percent": {"450 nm": 41, "550 nm": 38, "633 nm": 37, "650 nm": 37}, "permittivity_at_633_nm": {"ε1": 9.6, "ε2": 10}, "dip_in_reflectance": {"wavelength_nm": 390, "reflectance_percent": 37}, "interband_ε2": {"0.5 eV": 19, "0.75 eV": 7.9, "1 eV": 5.0, "1.25 eV": 6.9, "1.5 eV": 6.6, "2 eV": 10, "3 eV": 11, "5 eV": 6.7}, "colour_CIELAB": {"L*": 68, "a*": 0, "b*": -3, "C*": 3}, "sunlight_absorbed_by_an_opaque_piece_percent": 63, "daylight_through_a_10_nm_film_percent": 37, "width_of_hyperbolic_range_eV": 0.0, "absorption_of_a_small_sphere_in_water_um2_per_um3": {"400 to 700 nm": 13, "700 to 1350 nm": 4.9}, "mean_interband_ε2_from_800_to_2500_nm": 8.0}, "ground_state": {"method": "r²SCAN+rVV10", "program": "dft", "energy_above_hull_meV_per_atom": 95, "magnetic_order": "none"}, "notes_on_the_results": {"notes": ["The free electrons' plasma energy is 1.94 eV (2.2 across c and 1.2 along c). The plasmon is given for light polarised across c, where the crystal conducts best. That polarisation's ε₁ first rises through zero at 0.79 eV, but with an ε₂ of 9.0 that is too damped to count as a plasmon. The lowest zero that is sharp, or has little loss, is the plasmon at 10.43 eV.", "Up to 8 eV, the mean ε₂ of the transitions between bands has local peaks of 12 at 2.8 eV and 5.4 at 6.1 eV. For light polarised across c, the ε₂ of the transitions between bands is already over 1 at 0.3 eV, the lowest energy that is looked at, so no onset is given. A clear window, in which it stays under 1 just above the plasmon, is looked for only where the plasmon lies under 5 eV.", "At 633 nm, depending on the polarisation, it reflects 36% across c and 39% along c, a contrast of 3 points.", "Between 0.5 and 5 eV, a small sphere of it in water absorbs with its most prominent peak at 0.77 eV, where its cross-section for each volume is 8.0 μm² per μm³ and ε is −0.59 + 9.2i for the polarisation that absorbs most. By 5 eV that cross-section has risen further, to 71. The sphere's plasmon needs ε₁ near −3.5 and a small ε₂.", "From 4.28 eV to 4.80 eV, ε₁ is negative for one polarisation and positive for another, and that is the widest of several such stretches. But to count as hyperbolic it has to be larger in size than ε₂ in both, and no such range is 0.05 eV wide. Within that stretch it comes nearest at 4.73 eV, where ε is 1.5 + 9.0i across c and −1.0 + 6.9i along c."]}, "run_times": {"this_property": ["r²SCAN+rVV10 single point with independent-particle optics (7 atoms, 288 k-points, 144-point k-mesh for the optics, 127 bands, k·p interpolation between the k-points): 68 s on 4 vCPUs (Intel Xeon)."]}}